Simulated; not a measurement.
{"formula": "Cu3TeS3F", "space_group": "R3m", "property": "refractive index and optical absorption", "method": {"name": "r²SCAN by independent particles, moved to HSE06's gap, without excitons, local fields, phonons or spin–orbit coupling", "program": "dft", "known_error": "In our tests on 54 crystals with direct gaps over 1.2 eV, it missed the refractive index measured below the gap by 3% on average, while Abbe numbers were about a quarter too high, and absorption near the edge was often only half the measured."}, "notes": ["Local fields, which are strong in a molecule or a molecular ion, would lower the index most along its bonds, and can halve the birefringence. If p, d or f levels of Te form a band edge, spin–orbit coupling mixes them, which can brighten a weak or forbidden transition, though not one that parity forbids.", "The onsets share the error of HSE06's gap. In our tests on 80 compounds of Cu or Ag, HSE06 missed the measured gap by 0.35 eV on average, and was usually too narrow.", "Coordinates of k are in the reciprocal axes of the conventional cell.", "The remaining notes are on the crystal's structure and ground state.", "r²SCAN puts Cu's and Ag's filled d levels too high, so such a compound's gap is typically 0.6 to 1.1 eV too narrow, and can close."], "caution": "Some of these results are doubtful; see the notes after them.", "structure": {"cell": {"a": 7.176, "c": 9.945}, "sites": [["Cu", "9b", 0.1592, 0.8408, 0], ["Te", "3a", 0, 0, 0.6603], ["S", "9b", 0.1719, 0.8281, 0.7723], ["F", "3a", 0, 0, 0.3532]], "relaxed_in": "r²SCAN", "starting_structure": "a calculated one from the Open Quantum Materials Database"}, "values": {"refractive_index_at_long_wavelengths": 2.89, "electronic_permittivity": 8.35, "refractive_index_at_589_nm": 3.84, "refractive_index_at_589_nm_by_polarisation": {"across c": 4.24, "along c": 2.88}, "birefringence_at_long_wavelengths": 0.456, "birefringence_at_589_nm": 1.355, "abbe_number": null, "onset_of_direct_absorption_at_1_per_μm_eV": 1.86, "onset_above_band_gap_eV": 0.48, "onset_of_direct_absorption_at_10_per_μm_eV": 2.04, "direct_absorption_at_589_nm_per_μm": 12, "efficiency_of_an_ideal_solar_cell_0.5_μm_thick_by_direct_absorption_percent": 18.0}, "ground_state": {"method": "r²SCAN", "program": "dft", "energy_above_hull_meV_per_atom": 91, "magnetic_order": "none"}, "notes_on_the_results": {"notes": ["Every transition is moved up by 0.85 eV, which makes the least direct gap 1.81 eV, as in HSE06. The band gap in HSE06 is 1.38 eV, and without phonons nothing is absorbed between the two.", "The transition across r²SCAN's least direct gap, at a point near k = (0.23, 0, 0.03), is weak: its Kane energy 2|p|²/m is 0.03 eV, as a mean over polarisations (0.04 across c and 0.01 along c). The first transition at that point whose mean Kane energy is 1 eV or more lies 2.16 eV higher.", "The polarisations' onsets lie close together: their spread, from where one reaches 1 per μm to where all do, is 0.08 eV.", "Up to 9 eV, the mean ε₂, smoothed by 0.1 eV, has peaks of 9.2 at 2.5 eV, 8.2 at 3.2 eV, 7.0 at 6.2 eV and 6.6 at 8.2 eV.", "Light of 589 nm lies above the direct gap, so the index there is the real part of a complex one, which we haven't tested and which can change fast with the wavelength. The mean index doesn't rise from 656 nm to 486, where it is 3.66 and 2.94, so it has no Abbe number.", "Sunlight (AM1.5G) offers 33.6 mA/cm² above the band gap of 1.38 eV, of which a film 500 nm thick on a mirror, with no reflection at its front, absorbs 18.3 by direct transitions. With only the radiative loss of a perfect absorber with that gap, a film's efficiency would be 18.0%. With so indirect a gap a real film also absorbs with a phonon's help, as silicon does, and could be far more efficient.", "Spin–orbit coupling, which is left out, narrows the least direct gap by 0.13 eV, and may move the onsets by as much."]}, "run_times": {"this_property": ["HSE06 single point with band energies (8 atoms, 108 k-points, bands at 5 k-points): 62 s on 16 vCPUs (AMD EPYC).", "r²SCAN single point with independent-particle optics (8 atoms, 256 k-points, 79 bands, k·p interpolation between the k-points): 32 s on 4 vCPUs (AMD EPYC).", "r²SCAN single point with independent-particle optics (8 atoms, 256 k-points, 1 k-point for the optics, 12 empty bands): 16 s on 4 vCPUs (AMD EPYC).", "Together these used 20 vCPU-minutes."]}}